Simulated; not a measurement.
{"formula": "Rb2Tl2PbCl6", "space_group": "C2/m", "property": "Bader charges", "method": {"name": "r²SCAN+rVV10, with Bader's analysis of the density", "program": "our DFT code", "known_error": "In our tests on over 100 crystals, our DFT code's and VASP's mean charges of an element differed by 0.01 e in the median, and by about 0.3 e at most, in perchlorates, where our DFT code's match a calculation with all the electrons."}, "notes": ["A Bader charge is not an oxidation state: in a salt it's usually smaller, and in an alloy it also counts how the atoms share the space.", "Our own script averages the atoms' charges, and gives any maximum of the density on a bond between two like atoms of a non-metal or metalloid to those atoms.", "The values leave out spin–orbit coupling.", "The remaining notes are on the crystal's structure and ground state.", "Without spin–orbit coupling, the gap in r²SCAN+rVV10 of a halide of Tl or Pb is typically about 10% too narrow.", "With spin–orbit coupling a gap in r²SCAN+rVV10 is usually too narrow, so it needn't be nearer the real one than the gap without."], "values": {"mean_charges_e": {"Rb": 0.86, "Tl": 0.74, "Pb": 1.31, "Cl": -0.75}, "mean_basin_volumes_Å3": {"Rb": 27.9, "Tl": 33.0, "Pb": 24.3, "Cl": 35.0}}, "structure": {"cell": {"a": 8.197, "b": 13.264, "c": 7.435, "beta": 110}, "sites": [["Rb", "4g", 0, 0.3446, 0], ["Tl", "4h", 0, 0.1809, 0.5], ["Pb", "2a", 0, 0, 0], ["Cl", "4i", 0.2035, 0, 0.7485], ["Cl", "8j", 0.2243, 0.1563, 0.2286]], "relaxed_in": "r²SCAN+rVV10", "starting_structure": "a calculated one from the Alexandria database"}, "ground_state": {"method": "r²SCAN+rVV10", "program": "our DFT code", "energy_above_hull_meV_per_atom": 58, "magnetic_order": "none"}, "notes_on_the_results": {"notes": ["The basins leave out 6% of the cell, where the density is under 0.001 electrons per bohr³."]}, "run_times": {"this_property": ["Our DFT code, r²SCAN+rVV10 single point with Bader charges (11 atoms, 5×5×5 k-mesh): 24 s on 16 vCPUs (Intel Xeon)."]}}